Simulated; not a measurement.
{"formula": "RhGeTe", "space_group": "Pbca", "property": "point defect", "of": {"defect": "I on Te's site"}, "method": {"name": "HSE06 supercell at one k-point, with the atoms held where r²SCAN left them after a search in PBEsol, and corrected for its size", "program": "VASP 6.6.1, with our DFT code for the band gap and the permittivities, and pydefect 0.10.1 for the correction", "known_error": "Twenty donors' levels were 0.13 eV from measured ones on average, but the eight deeper than 0.1 eV were 0.3 off and the worst 1.2."}, "notes": ["Only the nearest neighbours are listed, so longer bonds may be left out.", "A shallow level's depth isn't the hybrid's own, since the model takes its mass and permittivity from the study in r²SCAN."], "caution": "Some of these results are doubtful; see the notes after them.", "structure": {"cell": {"a": 6.39, "b": 6.423, "c": 11.611}, "sites": [["Rh", "8c", 0.0035, 0.1126, 0.1105], ["Ge", "8c", 0.1549, 0.7322, 0.5699], ["Te", "8c", 0.1161, 0.5022, 0.8261]], "relaxed_in": "r²SCAN", "starting_structure": "a calculated one from the Materials Project"}, "values": {"host_band_gap_eV": 0.66, "stable_charges": [1, 0], "further_charges_may_be_stable": true, "transition_levels": [{"charges": "+1/0", "above_valence_band_eV": 0.66, "below_conduction_band_eV": 0.0, "kind": "shallow donor"}]}, "ground_state": {"method": "r²SCAN", "program": "our DFT code", "energy_above_hull_meV_per_atom": 0, "magnetic_order": "none"}, "notes_on_the_results": {"notes": ["Charges from +1 to −1 were calculated, in a supercell of 96 atoms whose images lie 12.8 Å apart. There, at one mean-value k-point, away from Γ, VASP relaxed ten defect structures with PBEsol, and then, with r²SCAN, the best at each charge that the defect held. A relaxation stops, often at its first step in the second functional, once it is predicted to gain under 4 meV more in the first or 8 meV in the second, and that gain is counted. One that runs out of steps may have up to 50 meV left. The size correction (after Kumagai and Oba) uses a static permittivity of 26 to 29 by axis, from our DFT code's perturbation theory with r²SCAN. That functional gives this crystal a direct gap of only 0.49 eV, so the permittivity is a rough one, from a coarse k-mesh that avoids the points of high symmetry.", "VASP then ran HSE06 on two of the defect's structures and on the perfect cell, with the atoms held. Those are the states that were stable in r²SCAN or might become so, and the hybrid hasn't tested any other charge. The valence-band top is the perfect cell's highest level, moved by r²SCAN's step from its k-point to the true top, and the gap of 0.7 eV is HSE06's by our DFT code. These values leave out spin–orbit coupling, which hardly changes the ground state's gap.", "As the Fermi level rises through the gap, the defect's charge goes from +1 to 0. (+1/0) is shallow: no deeper state of its electron was found, and a hydrogen-like model with a calculated band mass of 0.51 free-electron masses binds it by under 0.01 eV. No negative state was found to be stable in the gap.", "Counting from the valence-band top, the study from r²SCAN's energies, in the same gap, has (+1/0) shallow, under 0.01 eV from the conduction-band bottom by a hydrogen-like model.", "At a charge of +1, it has 3 Rh at 2.72 Å and 1 Ge at 2.92 Å, where Te had 3 Rh at 2.70 Å and 1 Ge at 2.73 Å.", "In HSE06 some of the charge is in a band at a charge of 0, so that state is left out.", "This method can miss carriers that trap themselves on low-spin Co in its oxides, so it may miss one on Rh here, and a shallow level may in truth be deep. At a charge of −1 the extra electrons spread widely from each of the search's usual starting structures that settled in PBEsol, whose conduction band lies too low. So four distorted starting structures were relaxed again at a k-point where that band lies 0.31 eV higher. None gave a settled structure with those electrons localised in the gap. A DX centre isn't ruled out.", "These further numbers aren't settled. A state at a charge of 0 isn't counted, since some of the charge is in a band. If it is counted, then by HSE06's own states, at +1 and 0, (+1/0) lies 0.15 eV inside the conduction band. The energy of so spread an electron depends on the cell. At its one k-point, the perfect crystal's lowest empty level lies 0.31 eV above the conduction-band bottom, and the electron gains up to 0.07 eV by exchange with itself.", "The remaining notes are on the crystal's structure and ground state.", "The ground state's band edges weren't searched for again with spin–orbit coupling, so its gap with that may be too wide.", "In r²SCAN, a gap as narrow as this crystal's is often half the real one, or less."]}, "run_times": {"this_property": ["Our DFT code, r²SCAN single point (24 atoms, 18 k-points): 15 s on 4 vCPUs (Intel Xeon 6975P-C).", "Our DFT code, HSE06 single point with band energies (24 atoms, 54 k-points, bands at 5 k-points): 7.0 min on 32 vCPUs (AMD EPYC).", "Our DFT code, HSE06 single point (24 atoms, 54 k-points): 3.8 min on 32 vCPUs (AMD EPYC).", "Our DFT code, r²SCAN single point with band energies (24 atoms, 75 k-points, bands at 4 k-points): 35 s on 4 vCPUs (Intel Xeon 6975P-C).", "Our DFT code, r²SCAN DFPT permittivity and Born charges with their ground state (24 atoms, 18 k-points): 9.4 min on 16 vCPUs (AMD EPYC).", "Our DFT code, r²SCAN DFPT Γ-point phonons with their ground state (24 atoms, 18 k-points): 90 min on 16 vCPUs (AMD EPYC).", "pydefect, finite-size charge corrections, 10 runs: 2 to 4 s each on 4 vCPUs (AMD EPYC), summing to 27 s.", "Its runs, timed or not, include those on the perfect crystal, and the semilocal search for the defect's structures."]}}